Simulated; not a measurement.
{"formula": "InAs", "space_group": "F-43m", "property": "a dopant's or impurity's charge states, levels and formation energy", "of": {"defect": "Gd on In's site"}, "series": ["Guests on In's site in InAs (F-43m)", "Gd on In's site in different crystals"], "results": {"r²SCAN+rVV10": {"method": {"name": "r²SCAN+rVV10 supercell at one k-point, searched from several starting structures in PBEsol, corrected for its size, and set against HSE06's band edges, with the energies of the states that are stable or nearly so from a larger supercell of 128 atoms at four k-points, with the 4f electrons of Gd held in the core, as many as Gd³⁺ has", "program": "VASP 6.6.1 for the supercells and the alignment of the band edges, and our DFT code for the host's permittivities, gap in HSE06 and competing phases, with our own scripts for the search, the relaxations and the size correction", "known_error": "As it's run here, against 16 measured levels of s and p elements on a site (12 in Si or Ge), this method was 0.09 eV off on average, or 7% of the gap (34% at worst), where guessing mid-gap is 31% off. That passed our mark. It gave no value for 2 more. For impurities of all sorts it missed our pass mark in Ge, since it lacked over a fifth of the levels and it often mistook the change from one guest to another: 29 levels were 24% of the gap off on average, and mostly too high. The tests of the method as it's run here weren't blind: the calculation, and our rules for which values count, were refined after results on those cases had been seen, though nothing was fitted to them. Any level at which the 4f shell of Gd gains or loses an electron is missing, and so is any charge that needs one. Formation energies were checked only for 8 interstitial 3d metals in Si, and were 0.43 eV (16%) from measured ones on average, and mostly too low.", "formation_energies": "They are VASP's, all raised by 0.02 eV, which is our DFT code's difference from it on single points at a charge of 0, each with its own elements. That is because VASP's PAW files here are lighter."}, "values": {"host_band_gap_in_HSE06_eV": 0.43, "stable_charges": [0], "transition_levels": [], "formation_energy_with_fermi_level_at_valence_band_top_eV": {"0": 1.76}, "formation_energy_with_fermi_level_in_mid_gap_eV": 1.76, "growth_for_these_energies": {"favours_the_defect": "most", "chemical_potentials_from_elements_at_0_K_eV": {"Gd": -3.64, "In": -0.72}, "in_equilibrium_with": ["solid GdAs from the Materials Project"]}}, "bader_charges": {"method": "Bader's partition of r²SCAN+rVV10's density in our DFT code, on VASP's structures and spins, in units of e. They are usually much smaller than formal charges.", "by_the_cell's_charge": {"0": {"guest": 1.68, "atom_that_it_replaces": 0.84, "nearest_neighbours": [{"element": "As", "count": 4, "mean_charge": -1.06, "in_the_perfect_crystal": -0.84}]}}}, "second_code": {"method": "Our DFT code repeated the stable states in r²SCAN+rVV10 as single points on VASP's structures and spins, with its own PAW files and its own energies of the elements. It then searched each for a lower electronic state, with the spin free and the atoms held. The structures, the band edges, any change in a larger supercell and any hydrogen-like estimate are taken from the first calculation, so those aren't checked.", "formation_energy_from_the_elements_in_mid_gap": {"VASP_eV": -1.18, "dft_eV": -1.16, "difference_as_percent": 1.5}, "search_by_charge": {"0": "It found no state more than 0.05 eV lower."}}}, "HSE06": {"method": {"name": "HSE06 supercell at one k-point, with the atoms relaxed from where r²SCAN+rVV10 left them after a search in PBEsol, and corrected for its size, with r²SCAN+rVV10's changes of energy in a larger supercell of 128 atoms at four k-points, with the 4f electrons of Gd held in the core, as many as Gd³⁺ has", "program": "Our DFT code, after the semilocal runs in VASP 6.6.1, with our own scripts for the search, the relaxations and the size correction", "known_error": "As it's run here, against 18 measured levels of s and p elements on a site (13 in Si or Ge), this method was 0.08 eV off on average, or 9% of the gap (36% at worst), and mostly too high, where guessing mid-gap is 32% off. That passed our mark. For impurities of all sorts it missed our pass mark in Ge, since it lacked over a fifth of the levels and it often mistook the change from one guest to another: 30 levels were 24% of the gap off on average, and mostly too high. The tests of the method as it's run here weren't blind: the calculation, and our rules for which values count, were refined after results on those cases had been seen, though nothing was fitted to them. Any level at which the 4f shell of Gd gains or loses an electron is missing, and so is any charge that needs one."}, "values": {"host_band_gap_eV": 0.43, "stable_charges": [0], "transition_levels": []}}, "DD-RSH-CAM": {"method": {"name": "DD-RSH-CAM supercell at one k-point, with the atoms relaxed from where r²SCAN+rVV10 left them after a search in PBEsol, and corrected for its size, with r²SCAN+rVV10's changes of energy in a larger supercell of 128 atoms at four k-points, with the 4f electrons of Gd held in the core, as many as Gd³⁺ has", "program": "Our DFT code, after the semilocal runs in VASP 6.6.1, with our own scripts for the search, the relaxations and the size correction", "known_error": "As it's run here, against 16 measured levels of s and p elements on a site (13 in Si or Ge), this method was 0.10 eV off on average, or 10% of the gap (42% at worst), and mostly too high, where guessing mid-gap is 31% off. That passed our mark. It gave no value for 2 more. For impurities of all sorts it missed our pass mark in Ge, since it lacked over a fifth of the levels and it often mistook the change from one guest to another: 30 levels were 23% of the gap off on average, and mostly too high. The tests of the method as it's run here weren't blind: the calculation, and our rules for which values count, were refined after results on those cases had been seen, though nothing was fitted to them. Any level at which the 4f shell of Gd gains or loses an electron is missing, and so is any charge that needs one."}, "values": {"host_band_gap_eV": 0.53, "stable_charges": [0], "transition_levels": []}}}, "formation_energy_from_the_elements_in_mid_gap": {"about": "The guest comes from its element at 0 K, and any atom that it replaces returns to its own, so no compound limits their chemical potentials. The Fermi level is in the middle of HSE06's gap, and each method has its own lowest charge there. The elements have r²SCAN's structures and magnetic orders in each method, but for weak moments and moves worth under 0.05 eV, and any change that r²SCAN found in a larger supercell is added in each. Unless it's noted otherwise, the r²SCAN and rev-vdW-DF2 values are VASP's, shifted by our DFT code's difference from it on single points in r²SCAN. The HSE06 value comes from the same code and supercells as its levels, with no dispersion forces. The rev-vdW-DF2 value comes from single points in VASP on r²SCAN's structures and spins, at each charge within 0.5 eV of the lowest in r²SCAN. HSE06's and rev-vdW-DF2's formation energies haven't been checked against measurements. The 4f electrons of Gd are held in the core, in the metal too, which may move all these values alike by some tenths of an eV.", "r²SCAN+rVV10": {"program": "VASP, shifted towards our DFT code", "charge": 0, "energy_eV": -1.16}, "HSE06": {"program": "our DFT code", "charge": 0, "energy_eV": -1.12, "by_charge_with_fermi_level_at_valence_band_top_eV": {"0": -1.12}}, "rev-vdW-DF2": {"program": "VASP, shifted towards our DFT code", "charge": 0, "energy_eV": -0.9}, "agreement": {"on_the_sign": "they agree", "spread_eV": 0.26, "spread_as_percent_of_the_mean_size": 25}}, "explaining_quantities": {"about": "These are for the first supercell, and the charges that came out stable, except those whose energy is only an estimate. Each functional relaxes from the last one's structure, and stops once it's predicted to gain under 8 meV more (16 in r²SCAN, after its first step), so distances may be a few hundredths of an Å off its own minimum, or still the last one's. One k-point can split bonds that should be equal, by as much as 6% for a soft centre in a narrow gap, and so a splitting of that size doesn't show a real distortion. A guest's move off its site may be false too. Orbitals are Kohn–Sham ones at the supercell's one k-point, which misses the band edges, and count from that functional's own valence-band top with no correction for the cell's charge, so they aren't transition levels. The nearest atoms needn't all be bonded.", "host_band_edges_on_r²SCAN+rVV10's_structure_with_the_mean_potentials_aligned": {"r²SCAN+rVV10": {"valence_band_top_eV": 0.0, "conduction_band_bottom_eV": 0.13}, "HSE06": {"valence_band_top_eV": -0.16, "conduction_band_bottom_eV": 0.26}}, "host_static_permittivity_in_HSE06_principal_values": [14.7, 14.7, 14.7], "r²SCAN+rVV10": {"moments_and_shares": "within VASP's atomic spheres", "nearest_atoms_of_the_replaced_atom_Å": {"As": [2.63, 2.63, 2.64, 2.64]}, "by_charge": {"0": {"nearest_atoms_Å": {"As": [2.76, 2.76, 2.77, 2.78]}, "largest_move_of_a_host_atom_Å": 0.22, "the_cell's_moment_μB": 0, "highest_filled_orbital": {"eV": -0.15, "percent_on_the_guest": 3}, "lowest_empty_orbital": {"eV": 1.55, "percent_on_the_guest": 2}}}}, "HSE06": {"moments_and_shares": "Hirshfeld's and Voronoi's, in our DFT code", "nearest_atoms_of_the_replaced_atom_Å": {"As": [2.63, 2.63, 2.64, 2.64]}, "by_charge": {"0": {"no_atom_moved_in_this_functional": true, "nearest_atoms_Å": {"As": [2.76, 2.76, 2.77, 2.78]}, "largest_move_of_a_host_atom_Å": 0.22, "the_cell's_moment_μB": 0, "highest_filled_orbital": {"eV": -0.21, "percent_on_the_guest": 2}, "lowest_empty_orbital": {"eV": 1.94, "percent_on_the_guest": 2}}}}, "DD-RSH-CAM": {"moments_and_shares": "Hirshfeld's and Voronoi's, in our DFT code", "nearest_atoms_of_the_replaced_atom_Å": {"As": [2.63, 2.63, 2.64, 2.64]}, "by_charge": {"0": {"no_atom_moved_in_this_functional": true, "nearest_atoms_Å": {"As": [2.76, 2.76, 2.77, 2.78]}, "largest_move_of_a_host_atom_Å": 0.22, "the_cell's_moment_μB": 0, "highest_filled_orbital": {"eV": -0.2, "percent_on_the_guest": 2}, "lowest_empty_orbital": {"eV": 2.03, "percent_on_the_guest": 2}}}}}, "structure": {"host": {"relaxed_in": "r²SCAN+rVV10", "relaxed_by": "our DFT code", "cell": {"a": 6.082}, "sites": [["In", "4a", 0, 0, 0], ["As", "4c", 0.25, 0.25, 0.25]], "starting_structure": "a measured one from the Crystallography Open Database"}, "defect_in_r²SCAN+rVV10": {"supercell_vectors_Å": [[9.123, 0.0, -9.123], [0.0, 9.123, -9.123], [9.123, 9.123, 0.0]], "the_16_nearest_atoms_from_the_guest_by_charge_Å": {"0": [["As", -1.62, -1.47, 1.68], ["As", 1.68, -1.47, -1.62], ["As", -1.53, 1.75, -1.52], ["As", 1.55, 1.71, 1.55], ["In", -3.06, -2.91, 0.03], ["In", 0.04, -2.91, -3.06], ["In", 0.03, -2.91, 3.12], ["In", 3.12, -2.91, 0.03], ["In", -3.03, 0.2, -3.03], ["In", 3.07, 0.2, 3.07], ["In", 3.1, 0.18, -3.04], ["In", -3.05, 0.18, 3.1], ["In", 0.03, 3.22, -3.02], ["In", -3.02, 3.22, 0.03], ["In", 0.03, 3.21, 3.06], ["In", 3.06, 3.21, 0.02]]}}}, "notes": {"on all the methods": ["Charges from +2 to −2 were calculated, in a supercell of 54 atoms whose images lie 12.9 Å apart. There, at one mean-value k-point, away from Γ, VASP relaxed 20 defect structures with PBEsol, and then, with r²SCAN+rVV10, the best at each charge that the defect held. A relaxation stops, often at its first step in the second functional, once it is predicted to gain under 4 meV more in the first or 8 meV in the second (16 after its first step), and that gain is counted. One that runs out of steps may have up to 50 meV left. The size correction (after Kumagai and Oba) uses a static permittivity of 14.7, from our DFT code's perturbation theory with HSE06. Of the structures in PBEsol, 4 began from random distortions, at a charge of 0. Where PBEsol left other forms near the best there, the lowest few were relaxed in r²SCAN+rVV10 too. That stage found no clearly lower state that is counted.", "At a charge of 0, it has 4 As at 2.76 to 2.78 Å, where In had 4 As at 2.63 Å.", "The 4f electrons of Gd are held in the core, so any band edge, level or trapping that they would bring is left out.", "An electron that might trap itself beside it wasn't sought.", "Only the nearest neighbours are listed, so longer bonds may be left out.", "Every value leaves out spin–orbit coupling, which in r²SCAN+rVV10 narrows the host's gap by 0.11 eV (80%).", "The host was relaxed with its symmetry kept. On a coarser k-mesh that both codes took, VASP's gap with the supercell's PAW files differs from our DFT code's in HSE06 by −0.006 eV (−1.5%), and in DD-RSH-CAM by −0.042 eV (−7.8%). The conduction-band bottom is set by our DFT code's gap, so depths below it from VASP's cells would change by as much against VASP's own.", "DD-RSH-CAM's share of exact exchange comes from the electronic permittivity in HSE06, since r²SCAN nearly closes the gap, and wasn't made self-consistent. Fitted to the screening in the random-phase approximation on r²SCAN's bands, its inverse range is 1.17 Å⁻¹.", "Spin–orbit coupling closes the host's gap in r²SCAN, or nearly does, and may invert its bands, so that gap's change may understate how far the edges move.", "The search can still miss a lower structure. In 91 settled defects of a random sample, twelve further random starting structures at each charge that they held lowered the least energy at some Fermi level by over 0.1 eV in 11, in r²SCAN's first supercell. The median of those falls was 0.4 eV (17% of the gap), and the largest 1.9 eV. Counting unstable charges too, 27 of 424 states fell by over 0.1 eV. This record's values include no such further random structures.", "To scale any error here, 0.1 eV is 23% of this crystal's gap in HSE06. The tests and other runs of ours that the methods' notes cite mostly used earlier builds of the programs."], "on r²SCAN+rVV10": ["Aligned by the mean electrostatic potential, HSE06's valence-band top lies 0.16 eV below r²SCAN+rVV10's, and its conduction-band bottom 0.14 eV above r²SCAN+rVV10's, whose gap is 0.13 eV with the supercell's settings. Unless it is said below, a deep level stays put while those edges move, so its depth changes by that edge's shift.", "With r²SCAN+rVV10, VASP also relaxed the states that are stable or nearly so in a larger supercell, of 128 atoms whose images lie 17.2 Å apart, and corrected them likewise. That changed their energies by +0.01 eV at 0. In that cell they and the perfect crystal were last relaxed with four k-points in place of one, which by itself changed their energies by up to 0.01 eV. The results include those changes, while the structures are the first cell's. Any other charge takes the change of the nearest one that was repeated. Counting from the valence-band top, the first cell alone gave no level in the gap.", "The defect is neutral at every Fermi level, with no level in the gap.", "These numbers aren't settled, and are only for information. With the Fermi level at the valence-band top, the formation energy came out at 2.90 eV at a charge of +2.", "The chemical potentials rest on energies at 0 K in r²SCAN+rVV10, by our DFT code, of the elements, the host and any competing phases, each relaxed within its symmetry and searched for lower magnetic states in small cells. Those phases were picked from lists of known and predicted crystals by earlier calculations and learned potentials' estimates, so one may have been missed. Unmeasured cells that seem to be only the host with a little of the guest weren't counted.", "The formation energy depends only on the difference between the two chemical potentials, and other pairs may give the same.", "In our DFT code's runs too the 4f electrons of Gd were held in the core, which can put a potential that is counted from the metal some tenths of an eV off."], "on HSE06": ["Our DFT code then relaxed the perfect cell and two of the defect's structures in HSE06, on the same lattice but without dispersion forces. The perfect cell's atoms hardly moved. The valence-band top is the perfect cell's highest level, moved by HSE06's step from its k-point to the true top, and the gap of 0.4 eV is HSE06's by our DFT code.", "At each structure's end our DFT code searched for a lower electronic state, with the net spin free. The atoms were held in that search, so it can miss a state that is lower only once they have moved. For the states that count it found none more than 0.03 eV lower.", "With r²SCAN+rVV10, VASP also relaxed the states that are stable or nearly so in a larger supercell, of 128 atoms whose images lie 17.2 Å apart, and corrected them likewise. That changed their energies by +0.01 eV at 0. In that cell they and the perfect crystal were last relaxed with four k-points in place of one, which by itself changed their energies by up to 0.01 eV. HSE06 wasn't run in that cell, and its energies at those charges are given the same changes. Any other charge takes the change of the nearest one that was repeated.", "The defect is neutral at every Fermi level, with no level found in the gap. No positive state was found to be stable in the gap. No negative state was found to be stable in the gap.", "Counting from the valence-band top, the study from r²SCAN+rVV10's energies, in the same gap, has no level in the gap.", "The defect's own relaxation in HSE06 gained 0.05 eV at +2 and 0.00 eV at 0."], "on DD-RSH-CAM": ["Our DFT code then relaxed the perfect cell and two of the defect's structures in DD-RSH-CAM, on the same lattice but without dispersion forces. The perfect cell's atoms hardly moved. The valence-band top is the perfect cell's highest level, moved by DD-RSH-CAM's step from its k-point to the true top, and the gap of 0.5 eV is DD-RSH-CAM's by our DFT code. DD-RSH-CAM's share of exact exchange falls from 100% at short range to 8% at long range, which is the inverse of the crystal's electronic permittivity, and is half way between at 0.4 Å.", "At each structure's end our DFT code searched for a lower electronic state, with the net spin free. The atoms were held in that search, so it can miss a state that is lower only once they have moved. For the states that count it found none more than 0.03 eV lower.", "With r²SCAN+rVV10, VASP also relaxed the states that are stable or nearly so in a larger supercell, of 128 atoms whose images lie 17.2 Å apart, and corrected them likewise. That changed their energies by +0.01 eV at 0. In that cell they and the perfect crystal were last relaxed with four k-points in place of one, which by itself changed their energies by up to 0.01 eV. DD-RSH-CAM wasn't run in that cell, and its energies at those charges are given the same changes. Any other charge takes the change of the nearest one that was repeated.", "The defect is neutral at every Fermi level, with no level found in the gap. No positive state was found to be stable in the gap (though the crossing (+2/0) lies only 0.49 eV inside the valence band). No negative state was found to be stable in the gap.", "Counting from the valence-band top, the study from r²SCAN+rVV10's energies, in HSE06's gap of 0.4 eV, has no level in the gap.", "The defect's own relaxation in DD-RSH-CAM gained 0.02 eV at +2 and 0.00 eV at 0."]}, "run_times": ["HSE06 single point, with a search for lower states, in our DFT code (54 atoms): 16 s on one H200.", "HSE06 relaxation, with a search for lower states, in our DFT code, 3 runs (54 atoms): 11 to 17 s each on one H200.", "HSE06 band edges of the host in our DFT code (2 atoms): 6 s on 16 vCPUs (AMD EPYC).", "DD-RSH-CAM single point, with a search for lower states, in our DFT code (54 atoms): 28 s on one H200.", "DD-RSH-CAM relaxation, with a search for lower states, in our DFT code, 3 runs (54 atoms): 12 to 25 s each on one H200.", "DD-RSH-CAM band edges of the host in our DFT code (2 atoms): 7 s on 16 vCPUs (AMD EPYC).", "HSE06 single point of a reference in our DFT code, 2 runs (1 to 2 atoms): 19 to 26 s each on 8 vCPUs (AMD EPYC).", "r²SCAN+rVV10 single point, with a search for lower states, in our DFT code, 2 runs (54 atoms): 145 to 179 s each on 8 vCPUs (Intel Xeon).", "r²SCAN+rVV10 single point of a reference in our DFT code, 2 runs (1 to 2 atoms): 5 to 6 s each on 8 vCPUs (AMD EPYC)."]}